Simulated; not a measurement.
{"formula": "NbW5Mo4", "space_group": "P4/mmm", "property": "vacancy", "of": {"defect": "W vacancy", "site": ["W", "1d", 0.5, 0.5, 0.5], "charge": 0}, "method": {"name": "r²SCAN supercell, relaxed in a fixed cell", "program": "dft", "known_error": "In 25 pure metals the vacancy's energy was 0.3 eV from the measured one on average and up to 1.1 eV off; no alloy or metallic compound was checked, and of magnetic compounds only two oxides, whose O vacancies were 0.3 and 0.9 eV too high."}, "notes": ["It is in a supercell of 90 atoms that repeats every 9.5 Å.", "An element's sites are numbered in the order in which the structure lists them.", "The values leave out spin–orbit coupling."], "caution": "Some of these results are doubtful; see the notes after them.", "values": {"formation_energy_with_its_atom_put_in_its_element_eV": 3.2, "the_same_with_no_atom_moved_eV": 3.29, "element_as": "bcc W (space group Im-3m)", "change_of_net_moment_muB": 0.0}, "structure": {"cell": {"a": 3.171, "c": 15.888}, "sites": [["Nb", "1a", 0, 0, 0], ["W", "1d", 0.5, 0.5, 0.5], ["W", "2h", 0.5, 0.5, 0.104], ["W", "2h", 0.5, 0.5, 0.302], ["Mo", "2g", 0, 0, 0.2021], ["Mo", "2g", 0, 0, 0.4007]], "relaxed_in": "r²SCAN", "starting_structure": "a calculated one from the Alexandria database"}, "ground_state": {"method": "r²SCAN", "program": "dft", "energy_above_hull_meV_per_atom": 25, "magnetic_order": "none"}, "notes_on_the_results": {"notes": ["Of the sites that DFT relaxed, the cheapest is W1. The energy with no atom moved is rough, since it adds the gain by relaxing as found on the relaxation's coarser k-points.", "Relaxing moves the nearest atoms: 8 Mo by 0.01 Å inwards; 6 W by 0.03 Å inwards.", "The final run's finer k-points raised the vacancy's energy by 0.28 eV, which is included. A learned potential (PET-OMat) gave DFT its first guesses, and found no other low minimum by pushing the atoms around this vacancy. Also relaxed: W3, 0.17 eV higher (its largest move is W's 0.05 Å); W2, 0.30 eV higher (its largest move is Nb's 0.07 Å). That comparison is only on the relaxation's coarser k-points.", "The crystal lies above a mixture that has elemental W, so W's chemical potential in it may be above the element's, which would raise the energy by as much."]}, "run_times": {"this_property": ["The learned potential PET-OMat, relaxations of a supercell with a vacancy (89 atoms, 3 defect positions): 55 s on 16 vCPUs (AMD EPYC).", "r²SCAN relaxation in a fixed cell, 4 runs (18 k-points): from 54 s (89 atoms, 5 steps) to 2.0 min (89 atoms, 4 steps) on 16 vCPUs, summing to 5.3 min.", "r²SCAN single point, 10 runs (89 atoms): from 25 s (18 k-points) to 2.5 min (18 k-points, spin-polarised) on 16 vCPUs, summing to 13 min.", "r²SCAN single point, 2 runs (10 atoms): 12 s (162 k-points) and 35 s (900 k-points) on 4 vCPUs (Intel Xeon).", "Together these used 5.1 vCPU-hours.", "Its runs, timed or not, include those on the perfect crystal, but not any shared ones behind its element's energy."]}}